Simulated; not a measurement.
{"formula": "Zn0.5Mg0.5V2O4", "space_group": "I4_1/a", "property": "random alloy", "of": {"alloy": "Zn1-xMgxV2O4", "x": 0.5}, "method": {"name": "r²SCAN+U (U = 1 eV on V) on a special quasirandom cell of 112 atoms, at 0 K and without the entropy of mixing; the gap is HSE06's without spin–orbit coupling, from that cell's highest filled level to its lowest empty one", "program": "The DFT code, and icet 4.0 for the arrangement", "known_error": "In our tests on seven magnetic oxides of Ti or V, HSE06's gap was 0.9 to 2.2 eV wider than the measured one."}, "notes": ["The gap is that of one small arrangement, whose outermost levels may lie on a few atoms, so it can differ in a larger cell.", "In our tests two codes' mixing energies differed by up to 1.3 meV per atom, which here would be 0.04 eV in the interaction parameter.", "r²SCAN+U can choose the wrong magnetic order for an end member, or give one to a crystal that really has none.", "The distances are means over each shared site's 4 nearest atoms.", "The formation energy is relative to hcp Zn, hcp Mg, V's fitted energy and O₂'s fitted energy."], "structure": {"origin_choice": 2, "cell": {"a": 5.984, "c": 8.335}, "sites": [[{"Zn": 0.5, "Mg": 0.5}, "4a", 0, 0.25, 0.125], ["V", "8d", 0, 0, 0.5], ["O", "16f", 0.008, 0.0192, 0.7397]], "relaxed_in": "r²SCAN+U", "starting_structure": "one between the relaxed ZnV2O4 and MgV2O4, both begun in the structure of ZnV2O4, which is a measured one from the Crystallography Open Database"}, "values": {"band_gap_eV": 2.79, "mixing_energy_meV_per_atom": -0.4, "interaction_parameter_eV_per_shared_site": -0.012, "formation_energy_eV_per_atom": -2.521, "net_spin_moment_μB_per_atom": 0.0, "mean_sizes_of_spin_moments_in_atomic_spheres_μB": {"V": 1.5}, "density_g_per_cm3": 4.69, "volume_Å3_per_atom": 10.66, "volume_above_vegards_law_percent": 0.0, "mean_nearest_neighbour_distances_Å": {"Zn–O": 1.97, "Mg–O": 1.97}}, "ground_state": {"method": "r²SCAN+U", "program": "dft", "energy_above_hull_meV_per_atom": 0}, "notes_on_the_results": {"notes": ["The cell's spins were started in the antiferromagnetic order that was found for MgV2O4, with its ions' orbitals filled as in the end members. No other start was tried, so a lower state may exist, and a real alloy's spins may be disordered. The mixing energy is taken from each end member's own lowest state, which for ZnV2O4 is antiferromagnetic.", "The structure is the supercell's average, in ZnV2O4's symmetry, and the atoms lie up to 0.01 Å from its sites. A learned potential took the relaxation's first steps, and DFT finished it."]}, "run_times": {"this_property": ["r²SCAN+U single point (14 atoms, 4×4×4 k-mesh, spin-polarised): 6 s on 4 vCPUs (AMD EPYC 9R45).", "r²SCAN+U search for the lowest filling of the orbitals, 6 runs (spin-polarised, light settings): from 15 s to 10 min (both of those: 28 atoms, 8 k-points) on 4 vCPUs (Intel Xeon), summing to 23 min.", "r²SCAN+U single point, 15 runs: from 5 s (14 atoms, 4×4×4 k-mesh, light settings) to 64 s (14 atoms, 4×4×4 k-mesh, spin-polarised) on 4 vCPUs, summing to 6.3 min.", "r²SCAN+U single point (28 atoms, 32 k-points, spin-polarised, light settings): 12 s on 16 vCPUs (AMD EPYC).", "r²SCAN+U relaxation, 3 runs (14 atoms, 5×5×5 k-mesh, spin-polarised): from 17 s (3 steps) to 49 s (10 steps) on 4 vCPUs (Intel Xeon), summing to 1.8 min.", "r²SCAN+U relaxation, 2 runs (spin-polarised, 2 steps): 4 s (14 atoms, 288 k-points) and 4 s (28 atoms, 150 k-points) on one H100 GPU.", "r²SCAN+U relaxation (28 atoms, 36 k-points, spin-polarised, 9 steps): 30 s on 16 vCPUs (Intel Xeon).", "r²SCAN+U single point with band energies, 3 runs (28 atoms, 150 k-points, spin-polarised): from 41 s (bands at 10 k-points) to 87 s (bands at 54 k-points) on 4 vCPUs (AMD EPYC 9R45), summing to 2.9 min.", "The learned potential PET-OMat, first guess at the structure, which DFT may not use (28 atoms): 9 s on 4 vCPUs (AMD EPYC).", "r²SCAN+U single point, 11 runs (28 atoms): from 18 s (36 k-points, light settings) to 90 s (36 k-points, spin-polarised) on 4 vCPUs (Intel Xeon), summing to 9.8 min.", "r²SCAN+U single point, 18 runs (spin-polarised): from 6 s (28 atoms, 36 k-points, light settings) to 20 min (112 atoms, 60 k-points) on 16 vCPUs, summing to 27 min.", "r²SCAN+U relaxation, 6 runs (spin-polarised): from 27 s (28 atoms, 36 k-points, 6 steps) to 5.5 min (112 atoms, 12 k-points, 3 steps) on 16 vCPUs (Intel Xeon), summing to 8.2 min.", "r²SCAN+U single point with band energies, 5 runs (spin-polarised): from 31 s (28 atoms, 150 k-points, bands at 25 k-points) to 24 min (112 atoms, 60 k-points, bands at 23 k-points) on 16 vCPUs (Intel Xeon), summing to 69 min.", "The learned potential PET-OMat, relaxations of the shaken end members, with the choice of their supercell (112 atoms): 62 s on 4 vCPUs (AMD EPYC).", "icet and the learned potential PET-OMat, search for a special quasirandom structure, and its relaxation to start DFT from (112 atoms): 36 s on 4 vCPUs (AMD EPYC).", "r²SCAN+U relaxation, unconverged (112 atoms, 12 k-points, spin-polarised, 7 steps): 12 min on 16 vCPUs (Intel Xeon).", "HSE06 single point with band energies (112 atoms, 4 k-points, bands at 2 k-points, spin-polarised): 8.0 min on 32 vCPUs (Intel Xeon).", "Together these used 38 vCPU-hours and 8 s of an H100.", "Its runs, timed or not, include those on its pure end members."]}}